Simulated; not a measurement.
{"fragment": "SiOH", "formula": "SiHO", "face": "hexagonal MoSi₂(10-11)", "about": "Part of a network of reactions for the thermal atomic layer deposition of MoSi2 on itself. The slab was cut from the crystal at rev-vdW-DF2's lattice (a = 4.612, c = 6.600 Å), and is 6.8 Å thick, with its lowest 45% of atoms held and Si outermost. In rev-vdW-DF2 it had the lowest surface energy, by only 0.7%, of 24 endings of 6 low-index faces that aren't polar, each in its smallest cell, at chemical potentials midway between those of the film's equilibria with its two neighbouring solids. In rev-vdW-DF2's tests of this slab with Cl, CO and an adatom, a finer k-mesh than the energies' moved an energy of adsorption by up to 0.02 eV (1.5%), a wider cell (where the site was the same) by 0.02 eV (1.3%), and more held layers by 0.03 eV (2.0%), where the percentages are of those energies' mean size. The solid MoSi2 of a cycle's reactions is the usual form, against which this one's static energy is +0.028 eV an atom in rev-vdW-DF2. The film is taken to be this form of the crystal, though it may grow in another, or be amorphous.", "method": "Plane-wave PAW DFT. rev-vdW-DF2 made the structures and vibrations, from starts that learned potentials proposed, and r²SCAN+rVV10, optB88-vdW and RPBE are single points on those structures. optB88-vdW is close kin to rev-vdW-DF2, so their agreement shows little, and RPBE has no dispersion, so it binds large fragments too weakly. A star marks what is adsorbed. Each fragment is alone in its cell on a clean face, where a film that grows is crowded and rough. Energies are electronic, with no zero-point energy unless they say so. The slab is Mo18Si42, with its lowest 27 atoms held, in a cell of 1.07 nm² by 22.5 Å, with a dipole correction. Its k-mesh is 2×2 shifted for structures and 3×3 for energies, which are extrapolated from a Gaussian smearing of 0.2 eV. Each energy had a search for lower electronic states. rev-vdW-DF2's also tested for a magnet, and the other methods have spin only where it found one. Free molecules and solids were relaxed in rev-vdW-DF2 too, in cells and meshes of their own, and each method has one cutoff for them and the slab. Atoms count as bonded within 1.22 times the sum of their covalent radii plus 0.1 Å, and hollows of different stacking aren't told apart. Wavenumbers are with the slab held still, so by the reduced mass the stretch of a bond to one of its atoms is too low, by up to about half where that atom is much the lighter.", "search": "The learned potential PET-MAD relaxed 40 starts, which were made by docking it at random sites. It then tried 16 changes to the lowest. Another learned potential relaxed 96 more starts. DFT relaxed 5 of the proposed structures.", "known_errors": ["Against 9 binding energies of H, O and small molecules on Ru, Rh and Ir, derived from measurements, the mean absolute error was 0.33 eV (29% of the mean size) in rev-vdW-DF2, 0.49 (43%) in r²SCAN+rVV10, 0.33 (29%) in optB88-vdW and 0.29 (25%) in RPBE. In rev-vdW-DF2, all of them were too strong. RPBE's error is mostly that of NH₃ and two alkanes, which it binds too weakly or not at all. In rev-vdW-DF2, 7 differences between them of over 0.2 eV (0.61 on average) were 25% off, and 100% had the right sign. So rev-vdW-DF2 missed our pass mark (0.2 eV and 25%, with differences under 50% off and 85% right in sign). Trends between faces are barely tested. No measured case had a halogen, a precursor or a large ligand, or was on Mo or a compound.", "A random 75 early fragments were searched again, about three times as hard and from another seed. In rev-vdW-DF2 that found a state over 0.1 eV lower (3% of a mean formation energy) in 6 of them, by at most 0.8 eV. The larger ones among them had had about 50 to 65 starts on PET-MAD, where later ones have 112."], "first_starts_that_became_something_else_on_PET-MAD": {"OH* + Si*": 8}, "formation_energy_eV": {"reaction": "H2O(g) + SiH4(g) → SiOH* + 2.5 H2(g)", "rev-vdW-DF2": -1.64, "r²SCAN+rVV10": -1.73, "optB88-vdW": -1.51, "RPBE": -1.13, "range": "0.60 eV, 40% of their mean size (0.22 eV without RPBE)", "signs": "agree"}, "in_rev-vdW-DF2": {"bonded": "Si to 2 Mo and 3 Si", "bonds_to_the_slab_Å": {"Si3–Mo(s)": [2.48, 2.55], "Si3–Si(s)": [2.58, 2.66, 2.79]}, "own_bonds_Å": {"O1–H2": 0.97, "O1–Si3": 1.65}, "bader_charge_e": 0.05, "bader_charges_e": {"O1": -1.38, "H2": 0.58, "Si3": 0.84}, "work_function_eV": {"clean": 5.07, "with_it": 4.86}, "d_band_centre_of_the_bonded_atoms_when_clean_eV": -0.19, "largest_move_of_a_slab_atom_Å": 0.23, "wavenumbers_cm-1": "111 127 160 234 239 253 777 877 3677", "poses_and_their_eV_above_it_on_the_structures_mesh": [["Si to 2 Mo and 3 Si", 0.0], ["Si to 2 Mo and 2 Si", 0.17], ["Si to 1 Mo and 4 Si", 0.25], ["Si to 1 Mo and 4 Si", 0.29]], "structure_Å": "O1 0.00 0.00 2.05; H2 0.55 -0.75 2.35; Si3 -0.27 0.13 0.43; Mo(s) 0.90 -0.82 -1.63; Mo(s) -0.48 2.01 -1.18; Si(s) 1.98 1.43 -0.57; Si(s) -1.22 -2.12 -0.62; Si(s) -2.77 0.64 0.01"}, "run_times": ["a search for a fragment's poses with the learned potential PET-MAD (63 atoms): 177 s on 16 vCPUs (AMD EPYC).", "relaxations with a learned potential, and not DFT (63 atoms): 15 s on one shared H100.", "rev-vdW-DF2 relaxation of a slab, 6 runs (60 to 63 atoms): 35 to 232 s each on 16 vCPUs (AMD EPYC, Intel Xeon).", "rev-vdW-DF2 single point on a slab, with a search for lower electronic states, 3 runs (60 to 63 atoms): 17 to 278 s each on 16 vCPUs (AMD EPYC, Intel Xeon).", "r²SCAN+rVV10 single point on a slab, with a search for lower electronic states, 2 runs (60 to 63 atoms): 61 to 197 s each on 16 vCPUs (AMD EPYC, Intel Xeon).", "optB88-vdW single point on a slab, with a search for lower electronic states, 2 runs (60 to 63 atoms): 60 to 101 s each on 16 vCPUs (Intel Xeon).", "RPBE single point on a slab, with a search for lower electronic states, 2 runs (60 to 63 atoms): 34 to 72 s each on 16 vCPUs (Intel Xeon).", "rev-vdW-DF2 force constants of an adsorbate by finite differences in the DFT code (63 atoms): 637 s on 16 vCPUs (Intel Xeon)."]}